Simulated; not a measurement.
{"formula": "LiHgPu2O8", "space_group": "Cmmm", "property": "electric field gradients and quadrupole couplings", "method": {"name": "r²SCAN+U (U = 1 eV on Pu)", "program": "dft", "known_error": "These runs use the DFT code's usual PAW data, as the ground state did."}, "notes": ["The gradients are for atoms at rest. Vzz is the tensor's principal value of largest size. A coupling is the size of eQVzz/h, for the isotope's tabulated quadrupole moment Q (Stone, IAEA, INDC(NDS)-0833, 2021). A site's number counts its element's sites in the structure's order.", "Spin–orbit coupling is left out, which can move the gradients at and beside Hg and Pu. In our tests it moved some heavy elements' by next to nothing, and Bi's in Bi₂Se₃ by over half.", "We haven't compared a gradient at Hg with measurement, so the known error doesn't cover it.", "The gradients are those of the magnetic state, whose order, uneven filling of the orbitals or slight distortion can give a site a gradient or an asymmetry that the structure's symmetry forbids. Where it makes a site's atoms differ, the largest is given. An NQR line leaves out the hyperfine field of that order, which would split it.", "The remaining notes are on the crystal's structure and ground state.", "r²SCAN+U can choose the wrong magnetic order, or give one to a crystal that really has none."], "caution": "Some of these results are doubtful; see the notes after them.", "values": {"sites": {"Li": {"Vzz_1e21_V_per_m2": -0.26, "asymmetry": 0.43, "isotope": "7Li", "quadrupole_coupling_size_MHz": 0.248, "highest_NQR_line_MHz": 0.128}, "Hg": {"Vzz_1e21_V_per_m2": -54.1, "asymmetry": 0.17, "Vzz_axis": "along a (towards a neighbouring O)", "isotope": "201Hg", "quadrupole_coupling_size_MHz": 507, "highest_NQR_line_MHz": 254}, "Pu": {"Vzz_1e21_V_per_m2": null}, "O1": {"Vzz_1e21_V_per_m2": -6.72, "asymmetry": 0.75, "isotope": "17O", "quadrupole_coupling_size_MHz": 4.16, "highest_NQR_line_MHz": 1.15}, "O2": {"Vzz_1e21_V_per_m2": -9.58, "asymmetry": 0.86, "isotope": "17O", "quadrupole_coupling_size_MHz": 5.93, "highest_NQR_line_MHz": 1.6}, "O3": {"Vzz_1e21_V_per_m2": 5.43, "asymmetry": 0.09, "isotope": "17O", "quadrupole_coupling_size_MHz": 3.36, "highest_NQR_line_MHz": 1.01}}}, "structure": {"cell": {"a": 6.616, "b": 7.098, "c": 7.109}, "sites": [["Li", "2a", 0, 0, 0], ["Hg", "2d", 0, 0, 0.5], ["Pu", "4l", 0, 0.5, 0.2386], ["O", "4g", 0.3028, 0, 0], ["O", "4h", 0.3057, 0, 0.5], ["O", "8n", 0, 0.2464, 0.2328]], "relaxed_in": "r²SCAN+U (U = 1 eV on Pu)", "starting_structure": "a calculated one from the Alexandria database"}, "ground_state": {"method": "r²SCAN+U", "program": "dft", "energy_above_hull_meV_per_atom": 127, "magnetic_order": "ferromagnetic", "kind_of_order_is_decided_in_this_method": false}, "notes_on_the_results": {"notes": ["In 10²¹ V/m², Vzz comes out as +114 (asymmetry 0.97) at Pu. That isn't given as a value, since the f shell may be partly filled, and this calculation can't be relied on for which of its orbitals are filled.", "Where the asymmetry is near 1, Vzz's sign and axis say little.", "The remaining notes are on the crystal's structure and ground state.", "The ground state's moments on plutonium are the spins alone, without the orbital moments that spin–orbit coupling brings. The real moments on plutonium, and their order, may be quite different, or they may vanish.", "The magnetic order is undecided, since the lowest states are too close to rank with confidence.", "The gap depends on the order: in r²SCAN+U and on the same k-points, another state, with opposed spins and no net moment, has a gap that is 0.11 eV wider.", "The electrons with a U may settle in several states, and this is the lowest that a search found in this cell."]}, "run_times": {"this_property": ["r²SCAN+U single point with electric field gradients (12 atoms, 216 k-points, spin-polarised): 58 s on 4 vCPUs (Intel Xeon)."]}}